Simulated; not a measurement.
{"formula": "LaNiRhSnSb", "space_group": "P4/nmm", "property": "Mössbauer parameters", "of": {"nucleus": "121Sb"}, "method": {"name": "r²SCAN", "program": "dft", "known_error": "In our tests its isomer shifts missed 16 measured ones by 0.5 mm/s on average, and its quadrupole couplings missed 83 measured ones of various elements, three of them Sb's, by 10% in the median."}, "notes": ["The parameters are for atoms at rest. Velocities are for the γ ray of 37.13 keV. The coupling is eQVzz, for the ground level's tabulated quadrupole moment Q of −543 mb (Stone, IAEA, INDC(NDS)-0833, 2021).", "The isomer shift is against InSb, from the density at the nucleus by a straight line that is fitted to the measured shifts of 16 sites. In our tests that line put InSb itself at +0.47 mm/s, and not at zero. How well it ranks similar crystals hasn't been tested.", "Spin–orbit coupling is left out, which can move the gradients at and beside Sn and Sb. In our tests it moved some heavy elements' by next to nothing, and Bi's in Bi₂Se₃ by over half."], "values": {"sites": {"Sb": {"isomer_shift_mm_per_s": 0.59, "quadrupole_coupling_mm_per_s": 7.84, "Vzz_1e21_V_per_m2": -17.9, "asymmetry": 0, "Vzz_axis": "along c"}}}, "structure": {"origin_choice": 2, "cell": {"a": 4.537, "c": 10.186}, "sites": [["La", "2c", 0.25, 0.25, 0.2474], ["Ni", "2c", 0.25, 0.25, 0.6131], ["Rh", "2a", 0.75, 0.25, 0], ["Sn", "2c", 0.25, 0.25, 0.8634], ["Sb", "2b", 0.75, 0.25, 0.5]], "relaxed_in": "r²SCAN", "starting_structure": "a calculated one from the Open Quantum Materials Database"}, "ground_state": {"method": "r²SCAN", "program": "dft", "energy_above_hull_meV_per_atom": 67, "magnetic_order": "none"}, "notes_on_the_results": {"notes": ["By Löwdin's projections, Sb's valence shell holds 1.62 s and 3.53 p electrons, of which the p orbital along the axis of Vzz holds 1.31 electrons, and the two across it 1.11 each on average. These counts move charge from anions to cations, so they compare only between sites with like neighbours, and to about 0.03 electron. In our tests an imbalance of under 0.2 electron followed the gradient poorly. In a few test crystals an s electron was worth about −19 mm/s of shift, and a p electron +1."]}, "run_times": {"this_property": ["r²SCAN single point with electric field gradients, 2 runs (10 atoms): 9 s (968 k-points) and 46 s (1,960 k-points) on 16 vCPUs.", "r²SCAN single point (10 atoms, 432 k-points): 54 s on 4 vCPUs (Intel Xeon).", "Together these used 18 vCPU-minutes."]}}